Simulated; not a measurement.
{"formula": "NaCu3F6", "space_group": "Cmmm", "property": "relaxed structure and formation energy", "method": {"name": "r²SCAN", "program": "dft", "known_error": "On oxides and halides in our tests, it missed measured formation enthalpies by 0.07 eV per atom and volumes by 1% on average. Its competing phases and elements may have used any of our builds. Put on one zero, their energies agreed within 0.13 meV per atom in nine of ten, but about one magnetic run in fifty ended in another state."}, "notes": ["A learned potential took the relaxation's first steps, and DFT finished it. No distortion of lower symmetry was looked for, except any that an order of spins or orbitals brings, so the crystal may be unstable against one.", "The hull is built from a list of measured and predicted phases of these elements, in the same method. Most of those were relaxed by a learned potential and then loosely by DFT, which in a few left the potential's cell as it was.", "In our tests the cohesive energies of 22 transition metals missed by 0.4 eV per atom on average, and a compound carries its elements' errors in proportion.", "The states at the Fermi level are averaged over about 0.1 eV.", "A label such as Cu1 counts that element's sites, in the structure's order.", "The formation energy is relative to bcc Na, fcc Cu and F₂ molecules.", "Our list of phases has no other structure of this formula, so none was compared.", "Without a U, r²SCAN can turn an insulating oxide or halide with moments into a metal.", "r²SCAN can give a metal moments that are too large, or that the real one lacks, and can choose the wrong order."], "structure": {"cell": {"a": 7.067, "b": 10.433, "c": 3.325}, "sites": [["Na", "2a", 0, 0, 0], ["Cu", "2b", 0.5, 0, 0], ["Cu", "4f", 0.25, 0.25, 0.5], ["F", "4j", 0, 0.1676, 0.5], ["F", "8p", 0.1939, 0.3737, 0]], "relaxed_in": "r²SCAN", "before_relaxation": {"source": "a calculated one from the Alexandria database", "space_group": "Cmmm", "cell": {"a": 7.223, "b": 10.536, "c": 3.345}, "sites": [["Na", "2a", 0, 0, 0], ["Cu", "2b", 0.5, 0, 0], ["Cu", "4f", 0.25, 0.25, 0.5], ["F", "4j", 0, 0.1655, 0.5], ["F", "8p", 0.1928, 0.3726, 0]]}}, "values": {"formation_energy_eV_per_atom": -1.93, "energy_above_hull_meV_per_atom": 53, "cohesive_energy_eV_per_atom": 3.73, "band_gap_eV": 0.0, "states_at_fermi_level_per_eV_per_atom": 0.44, "unenhanced_sommerfeld_coefficient_mJ_per_K2_per_mol_of_atoms": 1.04, "density_g_per_cm3": 4.44, "volume_Å3_per_atom": 12.26, "magnetic_order": "ferromagnetic", "kind_of_order_is_decided_in_this_method": true, "net_moment_μB_per_formula_unit": 2.0, "dimensions_of_bonding": 3, "is_polar": false, "nearest_neighbours_Å": {"Cu–F": 1.9, "Na–F": 2.41}, "neighbours": {"Na": "8 F (4 at 2.41 and 4 at 2.53 Å)", "Cu1": "4 F at 1.90 Å [CuF₄ square]", "Cu2": "6 F (2 at 1.96 and 4 at 2.14 Å) [CuF₆ octahedron, angles 78 to 102°]", "F1": "2 Cu at 1.96 Å (128° apart) and 2 Na at 2.41 Å", "F2": "3 Cu (1 at 1.90 and 2 at 2.14 Å) and 1 Na at 2.53 Å"}, "shortest_distances_of_other_pairs_Å": {"Na–Na": 3.33, "Cu–Cu": 3.33, "Na–Cu": 3.53}, "lowest_mixture_of_other_formulas": [{"formula": "NaCuF3", "space_group": "P-1", "share_of_atoms": 0.5, "formation_energy_eV_per_atom": -2.317, "structure_is_from": "the Materials Project"}, {"formula": "CuF2", "space_group": "P2_1/c", "share_of_atoms": 0.45, "formation_energy_eV_per_atom": -1.833, "structure_is_from": "the Materials Project"}, {"formula": "Cu", "share_of_atoms": 0.05}], "energy_above_that_mixture_meV_per_atom": 53}, "notes_on_the_results": {"notes": ["Through its 8 F, Na shares edges with 2 Na and 10 Cu. Through its 4 F, Cu1 shares edges with 2 Na, and corners with 8 Cu (Cu–F–Cu 123°). Through its 6 F, Cu2 shares edges with 4 Na and 2 Cu, and corners with 6 Cu (Cu–F–Cu 123 to 128°).", "The relaxed crystal is itself among the listed phases, one from Alexandria."]}, "run_times": {"relaxation_and_ground_state": ["The learned potential PET-MAD, first guess at the structure, which DFT may not use (10 atoms): 13 s on 4 vCPUs (AMD EPYC).", "r²SCAN single point, 7 runs (10 atoms): from 8 s (240 k-points, light settings) to 30 s (240 k-points, spin-polarised, light settings) on 4 vCPUs (Intel Xeon), summing to 2.0 min.", "r²SCAN single point, 10 runs (spin-polarised): from 10 s (20 atoms, 5×5×5 k-mesh, light settings) to 3.5 min (40 atoms, 192 k-points) on 16 vCPUs (Intel Xeon), summing to 6.9 min.", "r²SCAN relaxation, 2 runs (spin-polarised): 17 s (10 atoms, 324 k-points, 6 steps) and 74 s (20 atoms, 384 k-points, 5 steps) on 16 vCPUs (Intel Xeon).", "r²SCAN single point with band energies, 2 runs (10 atoms, 768 k-points, spin-polarised): 15 s (bands at 328 k-points) and 25 s (bands at 15 k-points) on 16 vCPUs.", "Together these used 2.6 vCPU-hours."]}}